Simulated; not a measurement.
{"material": "amorphous Ti₀.₇Nb₀.₃O₂.₁₅ on GaN", "family": "amorphous insulators on GaN and silicon carbide", "design": {"channel": "GaN", "host": "Ti", "guest": "Nb", "share": 0.3, "nitrogen": 0}, "what": "one periodic stack of amorphous Ti₀.₇Nb₀.₃O₂.₁₅ and GaN(0001), with two interfaces", "formula": "Ga120Nb10Ti24H18N120O82", "method": "Quenched from the melt with the learned potential PET-MAD, and partly relaxed in r²SCAN with the channel's inner planes held. The barriers use this stack's line-up, HSE06 edges for the channel, and dielectric-dependent PBE0 edges for the vibrating glass. The channel is two mirrored halves, whose backs are capped with hydrogen and face each other across a gap.", "check_against_measurements": {"summary": "Barriers for holes were compared with 18 photoemission values from three groups, mostly of simple oxides on GaN. A change of insulator within one group's values was 0.63 eV off, against 1.03 eV for predicting no change, but among the metal oxides alone it was hardly better than predicting no change. Barriers for electrons failed the same check (1.6 eV off, no better than no change), and oxynitrides, the interface's own dipole and the other properties are unchecked.", "properties": {"barrier for holes": {"bar": "missed, with an error in a change of 0.63 eV, where 0.5 was allowed and predicting no change gives 1.03", "least_change_taken_as_resolved": "0.65 eV"}}, "failed": {"barrier for electrons": "an error in a change of 1.63 eV, against a bar of 0.50 and 1.60 for predicting no change"}}, "known_limit": "Against 12 measured cases on GaN and SiC, ten of this method's conduction edges were within about 0.8 eV, as often high as low. MgO's was about 3 eV too low, and that of an oxide of Al and Ti 1.5 eV too high. So a change in the barrier for electrons between insulators was no better than predicting none.", "caveats": ["By our own rule, a cell is partly crystallised if its cations' strongest Bragg peak is over half a perfect crystal's. Glassy ones have 0.15 to 0.4 of it, and some lie between.", "The hybrid's gaps of these glasses can miss those of real films by about 2 eV either way. Silica's is 9.9 eV against a measured 8.9 (Afanas'ev and Stesmans, 2000), and MgO's barriers on GaN are 2.3 eV for holes and 0.1 for electrons, against a measured 1.2 and 2.8 (Supardan and colleagues, 2019)."], "against_photoemission": "This very pair wasn't compared. In the check's TiO₂ on GaN, the insulator's conduction edge over the channel's valence edge is 0.53 eV above one group's measured value, and the barrier for holes is 0.34 eV above one group's measured value. This design may miss by another amount.", "quench_ps": 14.4, "partly_crystallised": false, "strongest_bragg_peak_of_the_cations": 0.332, "barriers_ev": {"electrons": 1.041, "holes": 0.851}, "r2scan_gap_at_one_k_point_ev": 2.405, "largest_force_left_ev_angstrom": 0.062, "structure_from_learned_potential": {"lattice_angstrom": [[9.567, 5.524, 0.0], [-9.567, 5.524, 0.0], [0.0, 0.0, 48.226]], "sites_fractional": [["Ga", 0.004, 0.5034, 0.5808], ["Ga", 0.1661, 0.8348, 0.5811], ["Ga", 0.0025, 0.0014, 0.5812], ["Ga", 0.1637, 0.332, 0.5826], ["Ga", 0.3336, 0.6716, 0.5804], ["Ga", 0.3343, 0.1714, 0.5806], ["Ga", 0.504, 0.5042, 0.5835], ["Ga", 0.6633, 0.8327, 0.5822], ["Ga", 0.4992, 0.0036, 0.5789], ["Ga", 0.6639, 0.3338, 0.5816], ["Ga", 0.8335, 0.6746, 0.5825], ["Ga", 0.8323, 0.1737, 0.5823], ["N", 0.1671, 0.6702, 0.5672], ["N", 0.3306, 0.0027, 0.5682], ["N", 0.1666, 0.1698, 0.5678], ["N", 0.3332, 0.5008, 0.5705], ["N", 0.5009, 0.8362, 0.5672], ["N", 0.5004, 0.3379, 0.5679], ["N", 0.6665, 0.6695, 0.5683], ["N", 0.8328, 0.0033, 0.5707], ["N", 0.6671, 0.1701, 0.5675], ["N", 0.8341, 0.5042, 0.5706], ["N", 0.0002, 0.8345, 0.5676], ["N", 0.0011, 0.3355, 0.568], ["Ga", 0.1668, 0.6673, 0.5274], ["Ga", 0.3324, 0.0002, 0.5276], ["Ga", 0.1666, 0.1673, 0.5278], ["Ga", 0.3335, 0.4995, 0.5288], ["Ga", 0.5005, 0.8334, 0.5274], ["Ga", 0.5002, 0.3343, 0.5279], ["Ga", 0.6665, 0.6668, 0.5282], ["Ga", 0.833, 0.0004, 0.5288], ["Ga", 0.6674, 0.1676, 0.5275], ["Ga", 0.8334, 0.5009, 0.5287], ["Ga", 0.9999, 0.8331, 0.5277], ["Ga", 0.0004, 0.3334, 0.5279], ["N", 0.0, 0.5, 0.5147], ["N", 0.1667, 0.8333, 0.5147], ["N", 0.0, 0.0, 0.5147], ["N", 0.1667, 0.3333, 0.5147], ["N", 0.3333, 0.6667, 0.5147], ["N", 0.3333, 0.1667, 0.5147], ["N", 0.5, 0.5, 0.5147], ["N", 0.6667, 0.8333, 0.5147], ["N", 0.5, 0.0, 0.5147], ["N", 0.6667, 0.3333, 0.5147], ["N", 0.8333, 0.6667, 0.5147], ["N", 0.8333, 0.1667, 0.5147], ["Ga", 0.0, 0.5, 0.4741], ["Ga", 0.1667, 0.8333, 0.4741], ["Ga", 0.0, 0.0, 0.4741], ["Ga", 0.1667, 0.3333, 0.4741], ["Ga", 0.3333, 0.6667, 0.4741], ["Ga", 0.3333, 0.1667, 0.4741], ["Ga", 0.5, 0.5, 0.4741], ["Ga", 0.6667, 0.8333, 0.4741], ["Ga", 0.5, 0.0, 0.4741], ["Ga", 0.6667, 0.3333, 0.4741], ["Ga", 0.8333, 0.6667, 0.4741], ["Ga", 0.8333, 0.1667, 0.4741], ["N", 0.1667, 0.6667, 0.4608], ["N", 0.3333, 1.0, 0.4608], ["N", 0.1667, 0.1667, 0.4608], ["N", 0.3333, 0.5, 0.4608], ["N", 0.5, 0.8333, 0.4608], ["N", 0.5, 0.3333, 0.4608], ["N", 0.6667, 0.6667, 0.4608], ["N", 0.8333, 1.0, 0.4608], ["N", 0.6667, 0.1667, 0.4608], ["N", 0.8333, 0.5, 0.4608], ["N", 0.0, 0.8333, 0.4608], ["N", 1.0, 0.3333, 0.4608], ["Ga", 0.1667, 0.6667, 0.4202], ["Ga", 0.3333, 1.0, 0.4202], ["Ga", 0.1667, 0.1667, 0.4202], ["Ga", 0.3333, 0.5, 0.4202], ["Ga", 0.5, 0.8333, 0.4202], ["Ga", 0.5, 0.3333, 0.4202], ["Ga", 0.6667, 0.6667, 0.4202], ["Ga", 0.8333, 1.0, 0.4202], ["Ga", 0.6667, 0.1667, 0.4202], ["Ga", 0.8333, 0.5, 0.4202], ["Ga", 0.0, 0.8333, 0.4202], ["Ga", 1.0, 0.3333, 0.4202], ["N", 0.0, 0.5, 0.407], ["N", 0.1667, 0.8333, 0.407], ["N", 0.0, 0.0, 0.407], ["N", 0.1667, 0.3333, 0.407], ["N", 0.3333, 0.6667, 0.407], ["N", 0.3333, 0.1667, 0.407], ["N", 0.5, 0.5, 0.407], ["N", 0.6667, 0.8333, 0.407], ["N", 0.5, 0.0, 0.407], ["N", 0.6667, 0.3333, 0.407], ["N", 0.8333, 0.6667, 0.407], ["N", 0.8333, 0.1667, 0.407], ["Ga", 0.0, 0.5, 0.3664], ["Ga", 0.1667, 0.8333, 0.3664], ["Ga", 0.0, 0.0, 0.3664], ["Ga", 0.1667, 0.3333, 0.3664], ["Ga", 0.3333, 0.6667, 0.3664], ["Ga", 0.3333, 0.1667, 0.3664], ["Ga", 0.5, 0.5, 0.3664], ["Ga", 0.6667, 0.8333, 0.3664], ["Ga", 0.5, 0.0, 0.3664], ["Ga", 0.6667, 0.3333, 0.3664], ["Ga", 0.8333, 0.6667, 0.3664], ["Ga", 0.8333, 0.1667, 0.3664], ["N", 0.1667, 0.6667, 0.3531], ["N", 0.3333, 1.0, 0.3531], ["N", 0.1667, 0.1667, 0.3531], ["N", 0.3333, 0.5, 0.3531], ["N", 0.5, 0.8333, 0.3531], ["N", 0.5, 0.3333, 0.3531], ["N", 0.6667, 0.6667, 0.3531], ["N", 0.8333, 1.0, 0.3531], ["N", 0.6667, 0.1667, 0.3531], ["N", 0.8333, 0.5, 0.3531], ["N", 0.0, 0.8333, 0.3531], ["N", 1.0, 0.3333, 0.3531], ["H", 0.3333, 1.0, 0.332], ["H", 0.1667, 0.1667, 0.332], ["H", 0.3333, 0.5, 0.332], ["H", 0.5, 0.8333, 0.332], ["H", 0.6667, 0.6667, 0.332], ["H", 0.6667, 0.1667, 0.332], ["H", 0.8333, 0.5, 0.332], ["H", 0.0, 0.8333, 0.332], ["H", 1.0, 0.3333, 0.332], ["Ga", 0.9944, 0.4929, 0.9974], ["Ga", 0.1652, 0.8349, 0.001], ["Ga", 0.9967, 0.995, 0.0004], ["Ga", 0.1683, 0.3327, 0.9995], ["Ga", 0.3274, 0.6677, 0.9995], ["Ga", 0.3328, 0.1668, 0.9995], ["Ga", 0.5, 0.499, 0.0002], ["Ga", 0.6548, 0.8227, 0.0018], ["Ga", 0.4957, 0.9995, 0.0006], ["Ga", 0.6645, 0.3308, 0.0012], ["Ga", 0.8359, 0.6662, 0.9995], ["Ga", 0.831, 0.1672, 0.0018], ["N", 0.1578, 0.6618, 0.0124], ["N", 0.3312, 0.001, 0.0142], ["N", 0.1631, 0.1626, 0.0128], ["N", 0.3333, 0.5039, 0.013], ["N", 0.4942, 0.8322, 0.0137], ["N", 0.4995, 0.3332, 0.014], ["N", 0.6682, 0.6641, 0.0132], ["N", 0.8271, 0.9948, 0.0126], ["N", 0.6634, 0.1632, 0.0143], ["N", 0.832, 0.4978, 0.0127], ["N", 0.9984, 0.8323, 0.0142], ["N", 0.0012, 0.3314, 0.0131], ["Ga", 0.165, 0.6655, 0.0532], ["Ga", 0.3331, 0.0006, 0.0541], ["Ga", 0.1666, 0.1662, 0.0535], ["Ga", 0.3335, 0.5009, 0.0535], ["Ga", 0.4989, 0.8333, 0.0541], ["Ga", 0.4999, 0.3332, 0.054], ["Ga", 0.6673, 0.6659, 0.0539], ["Ga", 0.8329, 0.9993, 0.0537], ["Ga", 0.6659, 0.166, 0.0543], ["Ga", 0.8339, 0.4999, 0.0534], ["Ga", 0.9999, 0.8333, 0.0541], ["Ga", 0.001, 0.3339, 0.0536], ["N", 0.0, 0.5, 0.0671], ["N", 0.1667, 0.8333, 0.0671], ["N", 0.0, 0.0, 0.0671], ["N", 0.1667, 0.3333, 0.0671], ["N", 0.3333, 0.6667, 0.0671], ["N", 0.3333, 0.1667, 0.0671], ["N", 0.5, 0.5, 0.0671], ["N", 0.6667, 0.8333, 0.0671], ["N", 0.5, 0.0, 0.0671], ["N", 0.6667, 0.3333, 0.0671], ["N", 0.8333, 0.6667, 0.0671], ["N", 0.8333, 0.1667, 0.0671], ["Ga", 0.0, 0.5, 0.1077], ["Ga", 0.1667, 0.8333, 0.1077], ["Ga", 0.0, 0.0, 0.1077], ["Ga", 0.1667, 0.3333, 0.1077], ["Ga", 0.3333, 0.6667, 0.1077], ["Ga", 0.3333, 0.1667, 0.1077], ["Ga", 0.5, 0.5, 0.1077], ["Ga", 0.6667, 0.8333, 0.1077], ["Ga", 0.5, 0.0, 0.1077], ["Ga", 0.6667, 0.3333, 0.1077], ["Ga", 0.8333, 0.6667, 0.1077], ["Ga", 0.8333, 0.1667, 0.1077], ["N", 0.1667, 0.6667, 0.121], ["N", 0.3333, 1.0, 0.121], ["N", 0.1667, 0.1667, 0.121], ["N", 0.3333, 0.5, 0.121], ["N", 0.5, 0.8333, 0.121], ["N", 0.5, 0.3333, 0.121], ["N", 0.6667, 0.6667, 0.121], ["N", 0.8333, 1.0, 0.121], ["N", 0.6667, 0.1667, 0.121], ["N", 0.8333, 0.5, 0.121], ["N", 0.0, 0.8333, 0.121], ["N", 1.0, 0.3333, 0.121], ["Ga", 0.1667, 0.6667, 0.1616], ["Ga", 0.3333, 1.0, 0.1616], ["Ga", 0.1667, 0.1667, 0.1616], ["Ga", 0.3333, 0.5, 0.1616], ["Ga", 0.5, 0.8333, 0.1616], ["Ga", 0.5, 0.3333, 0.1616], ["Ga", 0.6667, 0.6667, 0.1616], ["Ga", 0.8333, 1.0, 0.1616], ["Ga", 0.6667, 0.1667, 0.1616], ["Ga", 0.8333, 0.5, 0.1616], ["Ga", 0.0, 0.8333, 0.1616], ["Ga", 1.0, 0.3333, 0.1616], ["N", 0.0, 0.5, 0.1748], ["N", 0.1667, 0.8333, 0.1748], ["N", 0.0, 0.0, 0.1748], ["N", 0.1667, 0.3333, 0.1748], ["N", 0.3333, 0.6667, 0.1748], ["N", 0.3333, 0.1667, 0.1748], ["N", 0.5, 0.5, 0.1748], ["N", 0.6667, 0.8333, 0.1748], ["N", 0.5, 0.0, 0.1748], ["N", 0.6667, 0.3333, 0.1748], ["N", 0.8333, 0.6667, 0.1748], ["N", 0.8333, 0.1667, 0.1748], ["Ga", 0.0, 0.5, 0.2154], ["Ga", 0.1667, 0.8333, 0.2154], ["Ga", 0.0, 0.0, 0.2154], ["Ga", 0.1667, 0.3333, 0.2154], ["Ga", 0.3333, 0.6667, 0.2154], ["Ga", 0.3333, 0.1667, 0.2154], ["Ga", 0.5, 0.5, 0.2154], ["Ga", 0.6667, 0.8333, 0.2154], ["Ga", 0.5, 0.0, 0.2154], ["Ga", 0.6667, 0.3333, 0.2154], ["Ga", 0.8333, 0.6667, 0.2154], ["Ga", 0.8333, 0.1667, 0.2154], ["N", 0.1667, 0.6667, 0.2287], ["N", 0.3333, 1.0, 0.2287], ["N", 0.1667, 0.1667, 0.2287], ["N", 0.3333, 0.5, 0.2287], ["N", 0.5, 0.8333, 0.2287], ["N", 0.5, 0.3333, 0.2287], ["N", 0.6667, 0.6667, 0.2287], ["N", 0.8333, 1.0, 0.2287], ["N", 0.6667, 0.1667, 0.2287], ["N", 0.8333, 0.5, 0.2287], ["N", 0.0, 0.8333, 0.2287], ["N", 1.0, 0.3333, 0.2287], ["H", 0.3333, 1.0, 0.2498], ["H", 0.1667, 0.1667, 0.2498], ["H", 0.3333, 0.5, 0.2498], ["H", 0.5, 0.8333, 0.2498], ["H", 0.6667, 0.6667, 0.2498], ["H", 0.6667, 0.1667, 0.2498], ["H", 0.8333, 0.5, 0.2498], ["H", 0.0, 0.8333, 0.2498], ["H", 1.0, 0.3333, 0.2498], ["O", 0.4059, 0.508, 0.8614], ["Ti", 0.0974, 0.6541, 0.8828], ["O", 0.2593, 0.083, 0.8629], ["O", 0.8876, 0.0605, 0.7163], ["Ti", 0.3592, 0.3713, 0.943], ["O", 0.3683, 0.2039, 0.9623], ["O", 0.9679, 0.4408, 0.9606], ["Ti", 0.7768, 0.0136, 0.6838], ["O", 0.535, 0.6551, 0.6707], ["O", 0.3087, 0.6201, 0.7158], ["O", 0.8365, 0.3843, 0.6613], ["O", 0.1272, 0.2904, 0.6213], ["Nb", 0.6011, 0.6122, 0.8563], ["O", 0.3237, 0.7169, 0.9627], ["Ti", 0.8099, 0.8877, 0.8879], ["O", 0.7317, 0.0781, 0.7594], ["O", 0.649, 0.0343, 0.6574], ["Ti", 0.2612, 0.4513, 0.8854], ["O", 0.6041, 0.6145, 0.8167], ["O", 0.1452, 0.8083, 0.6196], ["O", 0.7966, 0.6107, 0.7704], ["O", 0.6366, 0.8176, 0.9625], ["Ti", 0.7145, 0.7068, 0.7864], ["Ti", 0.7532, 0.3949, 0.8786], ["O", 0.246, 0.289, 0.9056], ["O", 0.3323, 0.306, 0.6624], ["O", 0.7696, 0.8061, 0.852], ["Nb", 0.771, 0.9674, 0.8285], ["O", 0.5378, 0.5107, 0.6212], ["O", 0.1319, 0.0053, 0.6638], ["O", 0.6146, 0.9336, 0.8066], ["Ti", 0.3172, 0.8456, 0.9411], ["O", 0.7055, 0.9875, 0.8656], ["O", 0.608, 0.7122, 0.8933], ["O", 0.9078, 0.1437, 0.8298], ["O", 0.6704, 0.5058, 0.6618], ["Ti", 0.9935, 0.3209, 0.6424], ["O", 0.1586, 0.7927, 0.8577], ["O", 0.8316, 0.8744, 0.8008], ["O", 0.0449, 0.6828, 0.6615], ["O", 0.0454, 0.0008, 0.618], ["Nb", 0.5194, 0.1796, 0.9385], ["O", 0.1104, 0.3375, 0.8641], ["O", 0.3788, 0.5412, 0.9208], ["O", 0.1147, 0.7429, 0.9179], ["O", 0.4167, 0.8679, 0.7605], ["O", 0.7747, 0.5341, 0.7151], ["Ti", 0.9392, 0.2072, 0.8729], ["Nb", 0.0061, 0.8162, 0.9368], ["O", 0.3364, 0.1992, 0.6187], ["Ti", 0.1766, 0.6514, 0.6411], ["O", 0.7907, 0.2482, 0.8668], ["Ti", 0.1322, 0.5023, 0.7049], ["Ti", 0.4586, 0.7335, 0.6933], ["O", 0.0045, 0.5622, 0.7096], ["O", 0.5705, 0.2327, 0.8725], ["O", 0.4389, 0.8219, 0.9156], ["O", 0.3602, 0.0234, 0.9161], ["Ti", 0.6843, 0.6922, 0.6491], ["O", 0.2121, 0.5862, 0.8867], ["Ti", 0.6728, 0.2162, 0.6477], ["Nb", 0.0189, 0.8427, 0.6437], ["O", 0.8657, 0.7325, 0.6713], ["Ti", 0.5944, 0.9078, 0.7689], ["O", 0.4613, 0.0028, 0.9624], ["Nb", 0.859, 0.1997, 0.7317], ["Nb", 0.8513, 0.5513, 0.6798], ["O", 0.9507, 0.1842, 0.6651], ["Ti", 0.6076, 0.0947, 0.8777], ["Ti", 0.1921, 0.1733, 0.6421], ["O", 0.6391, 0.1345, 0.9172], ["O", 0.6181, 0.8034, 0.62], ["O", 0.1365, 0.4922, 0.6657], ["O", 0.6263, 0.3062, 0.6189], ["O", 0.8802, 0.7908, 0.9082], ["O", 0.2621, 0.6632, 0.8029], ["O", 0.8355, 0.2296, 0.6189], ["O", 0.3742, 0.7877, 0.6661], ["O", 0.265, 0.9261, 0.8061], ["Ti", 0.2922, 0.9526, 0.8441], ["O", 0.6645, 0.2932, 0.9636], ["O", 0.7814, 0.407, 0.9149], ["Ti", 0.8501, 0.3104, 0.9366], ["O", 0.7457, 0.95, 0.9179], ["O", 0.4509, 0.9713, 0.8564], ["O", 0.4975, 0.0017, 0.6169], ["O", 0.8546, 0.3755, 0.7541], ["O", 0.0775, 0.6827, 0.7608], ["O", 0.8173, 0.1467, 0.963], ["O", 0.8418, 0.7268, 0.6198], ["Ti", 0.5018, 0.3507, 0.6445], ["O", 0.0553, 0.3474, 0.7248], ["O", 0.7567, 0.189, 0.7027], ["O", 0.21, 0.3352, 0.9628], ["O", 0.334, 0.7096, 0.6179], ["O", 0.506, 0.503, 0.9624], ["O", 0.6186, 0.7573, 0.7631], ["O", 0.4616, 0.2883, 0.917], ["O", 0.1742, 0.8666, 0.9631], ["O", 0.9612, 0.0531, 0.8806], ["O", 0.8838, 0.6862, 0.9622], ["Nb", 0.8947, 0.5502, 0.747], ["O", 0.9416, 0.272, 0.9105], ["Ti", 0.5164, 0.7226, 0.9252], ["Ti", 0.5104, 0.874, 0.6369], ["Ti", 0.8008, 0.979, 0.9519], ["O", 0.1214, 0.008, 0.9198], ["O", 0.541, 0.2286, 0.6657], ["O", 0.9521, 0.9579, 0.962], ["O", 0.7805, 0.8841, 0.6625], ["Nb", 0.2498, 0.7821, 0.7822], ["O", 0.9333, 0.5303, 0.8688], ["Nb", 0.2738, 0.1306, 0.9001], ["O", 0.0549, 0.5125, 0.6181], ["O", 0.673, 0.5056, 0.8658], ["O", 0.6088, 0.8843, 0.7053]]}, "structure_after_r2scan": {"lattice_angstrom": [[9.567, 5.524, 0.0], [-9.567, 5.524, 0.0], [0.0, 0.0, 48.226]], "sites_fractional": [["Ga", 0.0048, 0.5032, 0.5807], ["Ga", 0.1662, 0.8343, 0.5815], ["Ga", 0.0032, 0.0012, 0.5816], ["Ga", 0.1646, 0.3319, 0.5827], ["Ga", 0.3347, 0.6729, 0.5806], ["Ga", 0.3349, 0.1712, 0.5807], ["Ga", 0.5051, 0.5042, 0.5838], ["Ga", 0.6642, 0.8329, 0.5823], ["Ga", 0.5015, 0.0051, 0.5797], ["Ga", 0.6648, 0.3344, 0.5812], ["Ga", 0.8344, 0.6748, 0.5825], ["Ga", 0.8335, 0.1737, 0.582], ["N", 0.1679, 0.6705, 0.5672], ["N", 0.3321, 0.0024, 0.5687], ["N", 0.1673, 0.1695, 0.568], ["N", 0.3343, 0.5017, 0.5708], ["N", 0.5022, 0.8377, 0.5675], ["N", 0.5006, 0.3379, 0.5679], ["N", 0.6672, 0.6696, 0.5685], ["N", 0.8338, 0.0031, 0.5706], ["N", 0.6684, 0.1709, 0.5674], ["N", 0.8353, 0.5047, 0.5704], ["N", 0.0013, 0.835, 0.5677], ["N", 0.0024, 0.3356, 0.568], ["Ga", 0.1669, 0.6675, 0.5274], ["Ga", 0.3327, 0.0001, 0.528], ["Ga", 0.1667, 0.1672, 0.5279], ["Ga", 0.3336, 0.4996, 0.529], ["Ga", 0.5007, 0.8338, 0.5276], ["Ga", 0.5001, 0.3344, 0.5279], ["Ga", 0.6665, 0.6668, 0.5282], ["Ga", 0.8332, 0.0003, 0.5289], ["Ga", 0.6673, 0.1674, 0.5275], ["Ga", 0.8336, 0.5011, 0.5287], ["Ga", 0.0001, 0.8333, 0.5278], ["Ga", 0.0007, 0.3334, 0.5279], ["N", 0.0, 0.5, 0.5147], ["N", 0.1667, 0.8333, 0.5147], ["N", 0.0, 0.0, 0.5147], ["N", 0.1667, 0.3333, 0.5147], ["N", 0.3333, 0.6667, 0.5147], ["N", 0.3333, 0.1667, 0.5147], ["N", 0.5, 0.5, 0.5147], ["N", 0.6667, 0.8333, 0.5147], ["N", 0.5, 0.0, 0.5147], ["N", 0.6667, 0.3333, 0.5147], ["N", 0.8333, 0.6667, 0.5147], ["N", 0.8333, 0.1667, 0.5147], ["Ga", 0.0, 0.5, 0.4741], ["Ga", 0.1667, 0.8333, 0.4741], ["Ga", 0.0, 0.0, 0.4741], ["Ga", 0.1667, 0.3333, 0.4741], ["Ga", 0.3333, 0.6667, 0.4741], ["Ga", 0.3333, 0.1667, 0.4741], ["Ga", 0.5, 0.5, 0.4741], ["Ga", 0.6667, 0.8333, 0.4741], ["Ga", 0.5, 0.0, 0.4741], ["Ga", 0.6667, 0.3333, 0.4741], ["Ga", 0.8333, 0.6667, 0.4741], ["Ga", 0.8333, 0.1667, 0.4741], ["N", 0.1667, 0.6667, 0.4608], ["N", 0.3333, 1.0, 0.4608], ["N", 0.1667, 0.1667, 0.4608], ["N", 0.3333, 0.5, 0.4608], ["N", 0.5, 0.8333, 0.4608], ["N", 0.5, 0.3333, 0.4608], ["N", 0.6667, 0.6667, 0.4608], ["N", 0.8333, 1.0, 0.4608], ["N", 0.6667, 0.1667, 0.4608], ["N", 0.8333, 0.5, 0.4608], ["N", 0.0, 0.8333, 0.4608], ["N", 1.0, 0.3333, 0.4608], ["Ga", 0.1667, 0.6667, 0.4202], ["Ga", 0.3333, 1.0, 0.4202], ["Ga", 0.1667, 0.1667, 0.4202], ["Ga", 0.3333, 0.5, 0.4202], ["Ga", 0.5, 0.8333, 0.4202], ["Ga", 0.5, 0.3333, 0.4202], ["Ga", 0.6667, 0.6667, 0.4202], ["Ga", 0.8333, 1.0, 0.4202], ["Ga", 0.6667, 0.1667, 0.4202], ["Ga", 0.8333, 0.5, 0.4202], ["Ga", 0.0, 0.8333, 0.4202], ["Ga", 1.0, 0.3333, 0.4202], ["N", 0.0, 0.5, 0.407], ["N", 0.1667, 0.8333, 0.407], ["N", 0.0, 0.0, 0.407], ["N", 0.1667, 0.3333, 0.407], ["N", 0.3333, 0.6667, 0.407], ["N", 0.3333, 0.1667, 0.407], ["N", 0.5, 0.5, 0.407], ["N", 0.6667, 0.8333, 0.407], ["N", 0.5, 0.0, 0.407], ["N", 0.6667, 0.3333, 0.407], ["N", 0.8333, 0.6667, 0.407], ["N", 0.8333, 0.1667, 0.407], ["Ga", 0.0, 0.5, 0.3664], ["Ga", 0.1667, 0.8333, 0.3664], ["Ga", 0.0, 0.0, 0.3664], ["Ga", 0.1667, 0.3333, 0.3664], ["Ga", 0.3333, 0.6667, 0.3664], ["Ga", 0.3333, 0.1667, 0.3664], ["Ga", 0.5, 0.5, 0.3664], ["Ga", 0.6667, 0.8333, 0.3664], ["Ga", 0.5, 0.0, 0.3664], ["Ga", 0.6667, 0.3333, 0.3664], ["Ga", 0.8333, 0.6667, 0.3664], ["Ga", 0.8333, 0.1667, 0.3664], ["N", 0.1667, 0.6667, 0.3531], ["N", 0.3333, 1.0, 0.3531], ["N", 0.1667, 0.1667, 0.3531], ["N", 0.3333, 0.5, 0.3531], ["N", 0.5, 0.8333, 0.3531], ["N", 0.5, 0.3333, 0.3531], ["N", 0.6667, 0.6667, 0.3531], ["N", 0.8333, 1.0, 0.3531], ["N", 0.6667, 0.1667, 0.3531], ["N", 0.8333, 0.5, 0.3531], ["N", 0.0, 0.8333, 0.3531], ["N", 1.0, 0.3333, 0.3531], ["H", 0.3333, 1.0, 0.332], ["H", 0.1667, 0.1667, 0.332], ["H", 0.3333, 0.5, 0.332], ["H", 0.5, 0.8333, 0.332], ["H", 0.6667, 0.6667, 0.332], ["H", 0.6667, 0.1667, 0.332], ["H", 0.8333, 0.5, 0.332], ["H", 0.0, 0.8333, 0.332], ["H", 1.0, 0.3333, 0.332], ["Ga", 0.9957, 0.4912, 0.9974], ["Ga", 0.1664, 0.8332, 0.0011], ["Ga", 0.9981, 0.9933, 0.0005], ["Ga", 0.1707, 0.3319, 0.9994], ["Ga", 0.3278, 0.6656, 0.9999], ["Ga", 0.3346, 0.1655, 0.9994], ["Ga", 0.5017, 0.4978, 0.0004], ["Ga", 0.6565, 0.8221, 0.0016], ["Ga", 0.4966, 0.9973, 0.0007], ["Ga", 0.6657, 0.3294, 0.0002], ["Ga", 0.837, 0.6647, 0.9996], ["Ga", 0.8322, 0.1656, 0.0016], ["N", 0.1585, 0.6603, 0.0127], ["N", 0.3327, 0.9996, 0.0141], ["N", 0.1649, 0.1614, 0.0126], ["N", 0.335, 0.5025, 0.0131], ["N", 0.4955, 0.8306, 0.0137], ["N", 0.5012, 0.3316, 0.0139], ["N", 0.6698, 0.6637, 0.0133], ["N", 0.8286, 0.9937, 0.0127], ["N", 0.6646, 0.1623, 0.0139], ["N", 0.8328, 0.4957, 0.0125], ["N", 0.9997, 0.831, 0.0143], ["N", 0.0027, 0.3296, 0.013], ["Ga", 0.1649, 0.6653, 0.0533], ["Ga", 0.3333, 0.0005, 0.054], ["Ga", 0.1668, 0.1661, 0.0534], ["Ga", 0.3336, 0.5006, 0.0535], ["Ga", 0.499, 0.8332, 0.0541], ["Ga", 0.5003, 0.333, 0.0538], ["Ga", 0.6675, 0.6659, 0.0538], ["Ga", 0.8329, 0.9992, 0.0537], ["Ga", 0.666, 0.1661, 0.0541], ["Ga", 0.8337, 0.4995, 0.0532], ["Ga", 1.0, 0.833, 0.0541], ["Ga", 0.0012, 0.3337, 0.0535], ["N", 0.0, 0.5, 0.0671], ["N", 0.1667, 0.8333, 0.0671], ["N", 0.0, 0.0, 0.0671], ["N", 0.1667, 0.3333, 0.0671], ["N", 0.3333, 0.6667, 0.0671], ["N", 0.3333, 0.1667, 0.0671], ["N", 0.5, 0.5, 0.0671], ["N", 0.6667, 0.8333, 0.0671], ["N", 0.5, 0.0, 0.0671], ["N", 0.6667, 0.3333, 0.0671], ["N", 0.8333, 0.6667, 0.0671], ["N", 0.8333, 0.1667, 0.0671], ["Ga", 0.0, 0.5, 0.1077], ["Ga", 0.1667, 0.8333, 0.1077], ["Ga", 0.0, 0.0, 0.1077], ["Ga", 0.1667, 0.3333, 0.1077], ["Ga", 0.3333, 0.6667, 0.1077], ["Ga", 0.3333, 0.1667, 0.1077], ["Ga", 0.5, 0.5, 0.1077], ["Ga", 0.6667, 0.8333, 0.1077], ["Ga", 0.5, 0.0, 0.1077], ["Ga", 0.6667, 0.3333, 0.1077], ["Ga", 0.8333, 0.6667, 0.1077], ["Ga", 0.8333, 0.1667, 0.1077], ["N", 0.1667, 0.6667, 0.121], ["N", 0.3333, 1.0, 0.121], ["N", 0.1667, 0.1667, 0.121], ["N", 0.3333, 0.5, 0.121], ["N", 0.5, 0.8333, 0.121], ["N", 0.5, 0.3333, 0.121], ["N", 0.6667, 0.6667, 0.121], ["N", 0.8333, 1.0, 0.121], ["N", 0.6667, 0.1667, 0.121], ["N", 0.8333, 0.5, 0.121], ["N", 0.0, 0.8333, 0.121], ["N", 1.0, 0.3333, 0.121], ["Ga", 0.1667, 0.6667, 0.1616], ["Ga", 0.3333, 1.0, 0.1616], ["Ga", 0.1667, 0.1667, 0.1616], ["Ga", 0.3333, 0.5, 0.1616], ["Ga", 0.5, 0.8333, 0.1616], ["Ga", 0.5, 0.3333, 0.1616], ["Ga", 0.6667, 0.6667, 0.1616], ["Ga", 0.8333, 1.0, 0.1616], ["Ga", 0.6667, 0.1667, 0.1616], ["Ga", 0.8333, 0.5, 0.1616], ["Ga", 0.0, 0.8333, 0.1616], ["Ga", 1.0, 0.3333, 0.1616], ["N", 0.0, 0.5, 0.1748], ["N", 0.1667, 0.8333, 0.1748], ["N", 0.0, 0.0, 0.1748], ["N", 0.1667, 0.3333, 0.1748], ["N", 0.3333, 0.6667, 0.1748], ["N", 0.3333, 0.1667, 0.1748], ["N", 0.5, 0.5, 0.1748], ["N", 0.6667, 0.8333, 0.1748], ["N", 0.5, 0.0, 0.1748], ["N", 0.6667, 0.3333, 0.1748], ["N", 0.8333, 0.6667, 0.1748], ["N", 0.8333, 0.1667, 0.1748], ["Ga", 0.0, 0.5, 0.2154], ["Ga", 0.1667, 0.8333, 0.2154], ["Ga", 0.0, 0.0, 0.2154], ["Ga", 0.1667, 0.3333, 0.2154], ["Ga", 0.3333, 0.6667, 0.2154], ["Ga", 0.3333, 0.1667, 0.2154], ["Ga", 0.5, 0.5, 0.2154], ["Ga", 0.6667, 0.8333, 0.2154], ["Ga", 0.5, 0.0, 0.2154], ["Ga", 0.6667, 0.3333, 0.2154], ["Ga", 0.8333, 0.6667, 0.2154], ["Ga", 0.8333, 0.1667, 0.2154], ["N", 0.1667, 0.6667, 0.2287], ["N", 0.3333, 1.0, 0.2287], ["N", 0.1667, 0.1667, 0.2287], ["N", 0.3333, 0.5, 0.2287], ["N", 0.5, 0.8333, 0.2287], ["N", 0.5, 0.3333, 0.2287], ["N", 0.6667, 0.6667, 0.2287], ["N", 0.8333, 1.0, 0.2287], ["N", 0.6667, 0.1667, 0.2287], ["N", 0.8333, 0.5, 0.2287], ["N", 0.0, 0.8333, 0.2287], ["N", 1.0, 0.3333, 0.2287], ["H", 0.3333, 1.0, 0.2498], ["H", 0.1667, 0.1667, 0.2498], ["H", 0.3333, 0.5, 0.2498], ["H", 0.5, 0.8333, 0.2498], ["H", 0.6667, 0.6667, 0.2498], ["H", 0.6667, 0.1667, 0.2498], ["H", 0.8333, 0.5, 0.2498], ["H", 0.0, 0.8333, 0.2498], ["H", 1.0, 0.3333, 0.2498], ["O", 0.4174, 0.4972, 0.8616], ["Ti", 0.1134, 0.6529, 0.8828], ["O", 0.2766, 0.0844, 0.863], ["O", 0.8999, 0.0553, 0.7156], ["Ti", 0.3673, 0.3681, 0.9433], ["O", 0.3722, 0.1988, 0.9622], ["O", 0.9721, 0.4359, 0.9608], ["Ti", 0.7844, 0.0085, 0.6843], ["O", 0.5399, 0.6516, 0.671], ["O", 0.3169, 0.6169, 0.7157], ["O", 0.837, 0.3757, 0.6609], ["O", 0.1306, 0.2904, 0.6212], ["Nb", 0.6113, 0.6099, 0.8556], ["O", 0.3189, 0.7074, 0.9631], ["Ti", 0.8196, 0.8848, 0.8878], ["O", 0.7527, 0.0721, 0.7603], ["O", 0.655, 0.03, 0.6581], ["Ti", 0.273, 0.4445, 0.8856], ["O", 0.6188, 0.6116, 0.8162], ["O", 0.1448, 0.8069, 0.62], ["O", 0.8093, 0.6057, 0.77], ["O", 0.6421, 0.8164, 0.9623], ["Ti", 0.7291, 0.7027, 0.7859], ["Ti", 0.7804, 0.4055, 0.8767], ["O", 0.2518, 0.2828, 0.9066], ["O", 0.3353, 0.304, 0.6623], ["O", 0.7829, 0.8053, 0.8518], ["Nb", 0.7917, 0.9647, 0.8279], ["O", 0.5402, 0.5091, 0.6214], ["O", 0.1338, 0.0034, 0.664], ["O", 0.6304, 0.9294, 0.8076], ["Ti", 0.3174, 0.8353, 0.941], ["O", 0.7349, 0.9989, 0.8657], ["O", 0.6143, 0.7142, 0.8914], ["O", 0.9304, 0.1387, 0.829], ["O", 0.6736, 0.5006, 0.6618], ["Ti", 0.9951, 0.3176, 0.6424], ["O", 0.1918, 0.7995, 0.8598], ["O", 0.8499, 0.8689, 0.8005], ["O", 0.0482, 0.6803, 0.6618], ["O", 0.0444, 0.9989, 0.6185], ["Nb", 0.5206, 0.1692, 0.9386], ["O", 0.1234, 0.3303, 0.8642], ["O", 0.3945, 0.5379, 0.9205], ["O", 0.1205, 0.7356, 0.9184], ["O", 0.434, 0.8686, 0.7612], ["O", 0.7833, 0.5247, 0.715], ["Ti", 0.9522, 0.1995, 0.8735], ["Nb", 0.0102, 0.8092, 0.937], ["O", 0.3383, 0.1963, 0.6189], ["Ti", 0.1774, 0.6498, 0.6406], ["O", 0.8157, 0.2559, 0.8654], ["Ti", 0.1417, 0.498, 0.7041], ["Ti", 0.4662, 0.7318, 0.6934], ["O", 0.0136, 0.5568, 0.7089], ["O", 0.5978, 0.2466, 0.8703], ["O", 0.4421, 0.8146, 0.9163], ["O", 0.3646, 0.0156, 0.916], ["Ti", 0.689, 0.6859, 0.6494], ["O", 0.2211, 0.5778, 0.8877], ["Ti", 0.6696, 0.2059, 0.6456], ["Nb", 0.018, 0.841, 0.6443], ["O", 0.8673, 0.7246, 0.6716], ["Ti", 0.6095, 0.9034, 0.7699], ["O", 0.4659, 0.9956, 0.9624], ["Nb", 0.8737, 0.1952, 0.732], ["Nb", 0.857, 0.5426, 0.6796], ["O", 0.9568, 0.1818, 0.6648], ["Ti", 0.6323, 0.1078, 0.8761], ["Ti", 0.194, 0.1713, 0.6423], ["O", 0.6504, 0.1425, 0.9163], ["O", 0.6202, 0.8039, 0.6201], ["O", 0.1415, 0.4907, 0.6648], ["O", 0.6299, 0.3084, 0.6185], ["O", 0.8839, 0.7835, 0.9083], ["O", 0.2732, 0.6637, 0.8027], ["O", 0.8374, 0.2248, 0.6188], ["O", 0.3842, 0.7885, 0.6666], ["O", 0.2782, 0.9248, 0.8064], ["Ti", 0.3148, 0.9581, 0.8439], ["O", 0.6696, 0.2922, 0.9625], ["O", 0.814, 0.4186, 0.9128], ["Ti", 0.858, 0.3087, 0.936], ["O", 0.7485, 0.9431, 0.9176], ["O", 0.4797, 0.9842, 0.8545], ["O", 0.5147, 0.0146, 0.6178], ["O", 0.8716, 0.3726, 0.7542], ["O", 0.0919, 0.6802, 0.7601], ["O", 0.8196, 0.1425, 0.9629], ["O", 0.8428, 0.7245, 0.6198], ["Ti", 0.5051, 0.3481, 0.6444], ["O", 0.0685, 0.3418, 0.7235], ["O", 0.766, 0.1833, 0.7041], ["O", 0.2193, 0.336, 0.963], ["O", 0.337, 0.7167, 0.6177], ["O", 0.5145, 0.4984, 0.9628], ["O", 0.6309, 0.7521, 0.7629], ["O", 0.4671, 0.2785, 0.9163], ["O", 0.1774, 0.8621, 0.9633], ["O", 0.9781, 0.0472, 0.8815], ["O", 0.8861, 0.6819, 0.9625], ["Nb", 0.9088, 0.5461, 0.7467], ["O", 0.9485, 0.2593, 0.9111], ["Ti", 0.5284, 0.7217, 0.9244], ["Ti", 0.5177, 0.8757, 0.6373], ["Ti", 0.8065, 0.9772, 0.9515], ["O", 0.1257, 0.9995, 0.9205], ["O", 0.5425, 0.2215, 0.6647], ["O", 0.9551, 0.9538, 0.9622], ["O", 0.7904, 0.8813, 0.662], ["Nb", 0.2631, 0.7827, 0.7818], ["O", 0.9564, 0.5415, 0.8649], ["Nb", 0.2769, 0.1229, 0.9004], ["O", 0.0558, 0.5115, 0.6178], ["O", 0.6943, 0.5165, 0.8668], ["O", 0.6191, 0.8813, 0.7056]]}, "definitions": "The barrier for holes is the channel's valence edge less the insulator's, and that for electrons is the insulator's conduction edge less the channel's. By our own rule, the glass's valence edge passes over one filled level for every 20 anions, which in oxides usually puts it 0.2 to 0.7 eV under the highest, and with nitrogen can put it further. Its conduction edge passes over up to as many empty levels that are spread over fewer than ten atoms.", "run_times": ["r²SCAN and HSE06 on the channel's crystal (4 atoms): 11 s on 16 vCPUs (Intel Xeon).", "melt, quench and vibrations of the glass with PET-MAD, 6 runs (104 atoms): 1,478 to 1,916 s each on 4 vCPUs (AMD EPYC).", "r²SCAN relaxation of the glass in the DFT code, 6 runs (104 atoms): 357 to 1,342 s each on 16 vCPUs (AMD EPYC, Intel Xeon).", "levels of the glass in the DFT code, once with HSE06 and twice with dielectric-dependent PBE0, 6 runs (104 atoms): 288 to 648 s each on 16 vCPUs (AMD EPYC).", "melt and quench of the insulator on the channel with PET-MAD, 10 runs (284 atoms): 858 to 3,397 s each on 16 vCPUs (AMD EPYC, Intel Xeon).", "r²SCAN relaxation of the stack in the DFT code, 10 runs (374 atoms): 404 to 1,042 s each on 16 vCPUs (AMD EPYC, Intel Xeon)."]}